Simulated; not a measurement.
{"series": "Wet etching by H₂O₂, as an oxidant, with 3 further water molecules: Si–CH₃, with OH or F on the centre", "what_changes": "the number of F groups on the centre", "about": "These values are gathered from the members' own records, and the series may have further members that aren't given here. A pair of members is compared in the methods that have both. The methods disagree on it if two put it in opposite orders, each by more than any stated margin, and it's otherwise too close to tell if one is within that margin. Signs are counted likewise. A percentage is null where the mean size is within the margin. Agreement between methods doesn't show that they're right.", "quantities": [{"quantity": "the free-energy barrier at 25 °C, in kJ/mol, as the largest rise from the separate reactants, their complex or an intermediate", "methods_and_checks": ["Each cluster is a free molecule, whose name gives the bond that breaks after a dash, or as atoms 1 and 2 of its SMILES, and one step's rate isn't a film's etch rate. The functionals' values are def2-TZVPD single points by PySCF 2.15.1, in SMD water unless another continuum is named, on B3LYP-D4's structures, which a learned potential proposed, and with B3LYP-D4's vibrations. Any CCSD(T) is Psi4 1.11's DLPNO, with MP2's correction to the basis limit and ωB97M-V's solvation. The separate reactants are the cluster alone, and the etchant with its waters, each at 1 mol/L but for water, which is pure. Every method's barrier is along the path whose top is the lowest found by ωB97M-V, though it may start from a minimum beside that path, and every method's highest free energy is on that same path, which needn't be the lowest by the other methods. These calculations missed their check against measurements. ωB97M-V's barriers are 13 kJ/mol (17%) off on average for molecules in water, and order 49 of 53 clearly different pairs rightly, but its differences are about as far off as the measured ones are large. Against films' etch rates it's 27 kJ/mol (30%) off for Si, Ge and their compounds, and 44 (54%) too low for metals' oxides. It orders only 24 of 35 clear pairs of films rightly, and wrongly makes nitride faster than silica in dilute HF, and Ge slower than Si in H₂O₂.", "In our oxidations by peroxides, ωB97M-V is on average 14 kJ/mol (about 12% of the barrier) above CCSD(T) at 100 highest saddles whose O–O is over 1.7 Å, by up to 49, but on average level with it at 292 shorter ones. So a barrier with a long O–O is probably too high, and its choice between two mechanisms with unlike O–O lengths is unreliable.", "The products' complex is the lowest oxidised form that was found, which may lie further steps beyond the last saddle."], "members": [{"member": "Si(OH)₃–CH₃", "note": "Oxidation in several steps.", "ωB97M-V": 174.4, "PBE0-D3(BJ)": 159.3, "r²SCAN-D4": 118.5, "LC-ωPBE-D3(BJ)": 199.8, "CCSD(T)": 170.5, "ωB97M-V in C-PCM": 175.6}, {"member": "Si(OH)₂F–CH₃", "note": "Oxidation in several steps.", "ωB97M-V": 158.8, "PBE0-D3(BJ)": 142.1, "r²SCAN-D4": 105.0, "LC-ωPBE-D3(BJ)": 182.9, "CCSD(T)": 158.8, "ωB97M-V in C-PCM": 157.3}, {"member": "Si(OH)F₂–CH₃", "note": "Oxidation in several steps.", "ωB97M-V": 147.0, "PBE0-D3(BJ)": 129.1, "r²SCAN-D4": 87.9, "LC-ωPBE-D3(BJ)": 168.4, "CCSD(T)": 142.6, "ωB97M-V in C-PCM": 147.0}, {"member": "SiF₃–CH₃", "note": "Oxidation in several steps.", "ωB97M-V": 141.1, "PBE0-D3(BJ)": 122.5, "r²SCAN-D4": 79.5, "LC-ωPBE-D3(BJ)": 163.1, "CCSD(T)": 135.4, "ωB97M-V in C-PCM": 142.0}], "agreement": {"margin": 4.0, "all methods": {"on_each_member's_sign": {"agree": 4, "disagree": 0}, "on_each_pair's_order": {"agree": 6, "disagree": 0}}, "PBE0-D3(BJ) against ωB97M-V": {"on_each_member's_sign": {"agree": 4, "disagree": 0}, "on_each_pair's_order": {"agree": 6, "disagree": 0}, "mean_difference": -17.1, "mean_absolute_difference_as_percent_of_the_mean_size": 11.0, "mean_absolute_difference_in_changes_between_members_as_percent_of_their_mean_size": 10.5}, "r²SCAN-D4 against ωB97M-V": {"on_each_member's_sign": {"agree": 4, "disagree": 0}, "on_each_pair's_order": {"agree": 6, "disagree": 0}, "mean_difference": -57.6, "mean_absolute_difference_as_percent_of_the_mean_size": 37.1, "mean_absolute_difference_in_changes_between_members_as_percent_of_their_mean_size": 23.8}, "LC-ωPBE-D3(BJ) against ωB97M-V": {"on_each_member's_sign": {"agree": 4, "disagree": 0}, "on_each_pair's_order": {"agree": 6, "disagree": 0}, "mean_difference": 23.2, "mean_absolute_difference_as_percent_of_the_mean_size": 15.0, "mean_absolute_difference_in_changes_between_members_as_percent_of_their_mean_size": 12.6}, "CCSD(T) against ωB97M-V": {"on_each_member's_sign": {"agree": 4, "disagree": 0}, "on_each_pair's_order": {"agree": 6, "disagree": 0}, "mean_difference": -3.5, "mean_absolute_difference_as_percent_of_the_mean_size": 2.3, "mean_absolute_difference_in_changes_between_members_as_percent_of_their_mean_size": 15.8}, "ωB97M-V in C-PCM against ωB97M-V": {"on_each_member's_sign": {"agree": 4, "disagree": 0}, "on_each_pair's_order": {"agree": 6, "disagree": 0}, "mean_difference": 0.15, "mean_absolute_difference_as_percent_of_the_mean_size": 0.6, "mean_absolute_difference_in_changes_between_members_as_percent_of_their_mean_size": 8.1}}}, {"quantity": "the path's highest free energy above the separate reactants at 25 °C, in kJ/mol", "methods_and_checks": ["Each cluster is a free molecule, whose name gives the bond that breaks after a dash, or as atoms 1 and 2 of its SMILES, and one step's rate isn't a film's etch rate. The functionals' values are def2-TZVPD single points by PySCF 2.15.1, in SMD water unless another continuum is named, on B3LYP-D4's structures, which a learned potential proposed, and with B3LYP-D4's vibrations. Any CCSD(T) is Psi4 1.11's DLPNO, with MP2's correction to the basis limit and ωB97M-V's solvation. The separate reactants are the cluster alone, and the etchant with its waters, each at 1 mol/L but for water, which is pure. Every method's barrier is along the path whose top is the lowest found by ωB97M-V, though it may start from a minimum beside that path, and every method's highest free energy is on that same path, which needn't be the lowest by the other methods. These calculations missed their check against measurements. ωB97M-V's barriers are 13 kJ/mol (17%) off on average for molecules in water, and order 49 of 53 clearly different pairs rightly, but its differences are about as far off as the measured ones are large. Against films' etch rates it's 27 kJ/mol (30%) off for Si, Ge and their compounds, and 44 (54%) too low for metals' oxides. It orders only 24 of 35 clear pairs of films rightly, and wrongly makes nitride faster than silica in dilute HF, and Ge slower than Si in H₂O₂.", "In our oxidations by peroxides, ωB97M-V is on average 14 kJ/mol (about 12% of the barrier) above CCSD(T) at 100 highest saddles whose O–O is over 1.7 Å, by up to 49, but on average level with it at 292 shorter ones. So a barrier with a long O–O is probably too high, and its choice between two mechanisms with unlike O–O lengths is unreliable.", "The products' complex is the lowest oxidised form that was found, which may lie further steps beyond the last saddle."], "members": [{"member": "Si(OH)₃–CH₃", "ωB97M-V": 174.4, "PBE0-D3(BJ)": 159.3, "r²SCAN-D4": 118.5, "LC-ωPBE-D3(BJ)": 199.8, "CCSD(T)": 170.5, "ωB97M-V in C-PCM": 175.6}, {"member": "Si(OH)₂F–CH₃", "ωB97M-V": 158.8, "PBE0-D3(BJ)": 142.1, "r²SCAN-D4": 105.0, "LC-ωPBE-D3(BJ)": 182.9, "CCSD(T)": 158.8, "ωB97M-V in C-PCM": 157.3}, {"member": "Si(OH)F₂–CH₃", "ωB97M-V": 147.0, "PBE0-D3(BJ)": 129.1, "r²SCAN-D4": 87.9, "LC-ωPBE-D3(BJ)": 168.4, "CCSD(T)": 142.6, "ωB97M-V in C-PCM": 147.0}, {"member": "SiF₃–CH₃", "ωB97M-V": 141.1, "PBE0-D3(BJ)": 122.5, "r²SCAN-D4": 79.5, "LC-ωPBE-D3(BJ)": 163.1, "CCSD(T)": 135.4, "ωB97M-V in C-PCM": 142.0}], "agreement": {"margin": 4.0, "all methods": {"on_each_member's_sign": {"agree": 4, "disagree": 0}, "on_each_pair's_order": {"agree": 6, "disagree": 0}}, "PBE0-D3(BJ) against ωB97M-V": {"on_each_member's_sign": {"agree": 4, "disagree": 0}, "on_each_pair's_order": {"agree": 6, "disagree": 0}, "mean_difference": -17.1, "mean_absolute_difference_as_percent_of_the_mean_size": 11.0, "mean_absolute_difference_in_changes_between_members_as_percent_of_their_mean_size": 10.5}, "r²SCAN-D4 against ωB97M-V": {"on_each_member's_sign": {"agree": 4, "disagree": 0}, "on_each_pair's_order": {"agree": 6, "disagree": 0}, "mean_difference": -57.6, "mean_absolute_difference_as_percent_of_the_mean_size": 37.1, "mean_absolute_difference_in_changes_between_members_as_percent_of_their_mean_size": 23.8}, "LC-ωPBE-D3(BJ) against ωB97M-V": {"on_each_member's_sign": {"agree": 4, "disagree": 0}, "on_each_pair's_order": {"agree": 6, "disagree": 0}, "mean_difference": 23.2, "mean_absolute_difference_as_percent_of_the_mean_size": 15.0, "mean_absolute_difference_in_changes_between_members_as_percent_of_their_mean_size": 12.6}, "CCSD(T) against ωB97M-V": {"on_each_member's_sign": {"agree": 4, "disagree": 0}, "on_each_pair's_order": {"agree": 6, "disagree": 0}, "mean_difference": -3.5, "mean_absolute_difference_as_percent_of_the_mean_size": 2.3, "mean_absolute_difference_in_changes_between_members_as_percent_of_their_mean_size": 15.8}, "ωB97M-V in C-PCM against ωB97M-V": {"on_each_member's_sign": {"agree": 4, "disagree": 0}, "on_each_pair's_order": {"agree": 6, "disagree": 0}, "mean_difference": 0.15, "mean_absolute_difference_as_percent_of_the_mean_size": 0.6, "mean_absolute_difference_in_changes_between_members_as_percent_of_their_mean_size": 8.1}}}, {"quantity": "the free energy of the whole reaction with the neutral reagent, between separate molecules with no explicit water at 25 °C, in kJ/mol", "methods_and_checks": ["Each cluster is a free molecule, whose name gives the bond that breaks after a dash, or as atoms 1 and 2 of its SMILES, and one step's rate isn't a film's etch rate. The functionals' values are def2-TZVPD single points by PySCF 2.15.1, in SMD water unless another continuum is named, on B3LYP-D4's structures, which a learned potential proposed, and with B3LYP-D4's vibrations. Any CCSD(T) is Psi4 1.11's DLPNO, with MP2's correction to the basis limit and ωB97M-V's solvation. The separate reactants are the cluster alone, and the etchant with its waters, each at 1 mol/L but for water, which is pure.", "Against eight measured equilibria, ωB97M-V's net reactions are 28 kJ/mol (109%) too favourable for the four in which HF replaces a borate's OH, and 6 (47%) off on average for the rest."], "members": [{"member": "Si(OH)₃–CH₃", "ωB97M-V": -326.7, "PBE0-D3(BJ)": -320.0, "r²SCAN-D4": -323.1, "LC-ωPBE-D3(BJ)": -325.4, "CCSD(T)": -336.1, "ωB97M-V in C-PCM": -328.7}, {"member": "Si(OH)₂F–CH₃", "ωB97M-V": -320.6, "PBE0-D3(BJ)": -314.7, "r²SCAN-D4": -318.2, "LC-ωPBE-D3(BJ)": -319.3, "CCSD(T)": -331.5, "ωB97M-V in C-PCM": -322.8}, {"member": "Si(OH)F₂–CH₃", "ωB97M-V": -315.1, "PBE0-D3(BJ)": -308.8, "r²SCAN-D4": -312.2, "LC-ωPBE-D3(BJ)": -313.8, "CCSD(T)": -326.3, "ωB97M-V in C-PCM": -317.6}, {"member": "SiF₃–CH₃", "ωB97M-V": -306.4, "PBE0-D3(BJ)": -300.3, "r²SCAN-D4": -303.6, "LC-ωPBE-D3(BJ)": -305.1, "CCSD(T)": -318.5, "ωB97M-V in C-PCM": -309.6}], "agreement": {"margin": 4.0, "all methods": {"on_each_member's_sign": {"agree": 4, "disagree": 0}, "on_each_pair's_order": {"agree": 6, "disagree": 0}}, "PBE0-D3(BJ) against ωB97M-V": {"on_each_member's_sign": {"agree": 4, "disagree": 0}, "on_each_pair's_order": {"agree": 6, "disagree": 0}, "mean_difference": 6.25, "mean_absolute_difference_as_percent_of_the_mean_size": 2.0, "mean_absolute_difference_in_changes_between_members_as_percent_of_their_mean_size": 3.9}, "r²SCAN-D4 against ωB97M-V": {"on_each_member's_sign": {"agree": 4, "disagree": 0}, "on_each_pair's_order": {"agree": 6, "disagree": 0}, "mean_difference": 2.92, "mean_absolute_difference_as_percent_of_the_mean_size": 0.9, "mean_absolute_difference_in_changes_between_members_as_percent_of_their_mean_size": 5.6}, "LC-ωPBE-D3(BJ) against ωB97M-V": {"on_each_member's_sign": {"agree": 4, "disagree": 0}, "on_each_pair's_order": {"agree": 6, "disagree": 0}, "mean_difference": 1.3, "mean_absolute_difference_as_percent_of_the_mean_size": 0.4, "mean_absolute_difference_in_changes_between_members_as_percent_of_their_mean_size": 0.0}, "CCSD(T) against ωB97M-V": {"on_each_member's_sign": {"agree": 4, "disagree": 0}, "on_each_pair's_order": {"agree": 6, "disagree": 0}, "mean_difference": -10.9, "mean_absolute_difference_as_percent_of_the_mean_size": 3.4, "mean_absolute_difference_in_changes_between_members_as_percent_of_their_mean_size": 12.7}, "ωB97M-V in C-PCM against ωB97M-V": {"on_each_member's_sign": {"agree": 4, "disagree": 0}, "on_each_pair's_order": {"agree": 6, "disagree": 0}, "mean_difference": -2.48, "mean_absolute_difference_as_percent_of_the_mean_size": 0.8, "mean_absolute_difference_in_changes_between_members_as_percent_of_their_mean_size": 5.9}}}]}